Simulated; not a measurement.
{"formula": "ScZrIr2", "space_group": "P4/mmm", "property": "relaxed structure and formation energy", "method": {"name": "r²SCAN", "program": "our DFT code", "known_error": "On alloys and other crystals with few anions or none in our tests, it missed measured formation enthalpies by 0.05 eV per atom and volumes by 1.5% on average. Its competing phases and elements may have used any of our builds. Put on one zero, their energies agreed within 0.13 meV per atom in nine of ten, but about one magnetic run in fifty ended in another state."}, "notes": ["A learned potential took the relaxation's first steps, and DFT finished it. No distortion of lower symmetry was looked for, except any that an order of spins or orbitals brings, so the crystal may be unstable against one.", "The values with spin–orbit coupling rest on a further run, with no atom moved. All the others leave it out. In our tests on six compounds, our DFT code and VASP differed by 0.01 eV per atom on average in the coupling's effect on the formation energy.", "The hull is built from a list of measured and predicted phases of these elements, in the same method. Most of those were relaxed by a learned potential and then loosely by DFT, which in a few left the potential's cell as it was.", "In our tests the cohesive energies of 22 transition metals missed by 0.4 eV per atom on average, and a compound carries its elements' errors in proportion.", "The states at the Fermi level are averaged over about 0.1 eV.", "The formation energy is relative to hcp Sc (ferromagnetic in r²SCAN, unlike the real metal; the moments lower that metal by about 40 meV per Sc atom), ω-Zr (lower in r²SCAN than its usual form) and fcc Ir."], "structure": {"cell": {"a": 3.142, "c": 6.971}, "sites": [["Sc", "1a", 0, 0, 0], ["Zr", "1b", 0, 0, 0.5], ["Ir", "2h", 0.5, 0.5, 0.2474]], "relaxed_in": "r²SCAN", "before_relaxation": {"source": "a guess, made by putting other elements into a known structure and scaling its cell", "space_group": "P4/mmm", "cell": {"a": 3.24, "c": 6.688}, "sites": [["Sc", "1a", 0, 0, 0], ["Zr", "1b", 0, 0, 0.5], ["Ir", "2h", 0.5, 0.5, 0.2678]]}}, "values": {"formation_energy_eV_per_atom": -0.998, "energy_above_hull_meV_per_atom": 49, "cohesive_energy_eV_per_atom": 6.99, "band_gap_eV": 0.0, "states_at_fermi_level_per_eV_per_atom": 0.52, "unenhanced_sommerfeld_coefficient_mJ_per_K2_per_mol_of_atoms": 1.23, "density_g_per_cm3": 12.57, "volume_Å3_per_atom": 17.2, "magnetic_order": "none", "formation_energy_with_spin_orbit_eV_per_atom": -0.983, "band_gap_with_spin_orbit_eV": 0.0, "states_at_fermi_level_with_spin_orbit_per_eV_per_atom": 0.52, "dimensions_of_bonding": 3, "is_polar": false, "nearest_neighbours_Å": {"Sc–Ir": 2.81, "Zr–Ir": 2.83}, "neighbours": {"Sc": "8 Ir at 2.81 Å, 4 Sc at 3.14 Å and 2 Zr at 3.49 Å", "Zr": "8 Ir at 2.83 Å, 4 Zr at 3.14 Å and 2 Sc at 3.49 Å", "Ir": "4 Sc at 2.81 Å, 4 Zr at 2.83 Å and 4 Ir at 3.14 Å"}, "lowest_mixture_of_other_formulas": [{"formula": "ScIr", "space_group": "Pm-3m", "share_of_atoms": 0.5, "formation_energy_eV_per_atom": -1.122, "structure_is_from": "the Materials Project"}, {"formula": "ZrIr", "space_group": "Cmcm", "share_of_atoms": 0.5, "formation_energy_eV_per_atom": -0.972, "structure_is_from": "the Materials Project"}], "energy_above_that_mixture_meV_per_atom": 49}, "notes_on_the_results": {"notes": ["Another structure of this formula, one built by analogy with a form of ScZrCo₂, in space group Fm-3m, lies 7 meV per atom above the crystal.", "No lower state came from starting with parallel or opposed spins."]}, "run_times": {"relaxation_and_ground_state": ["The learned potential PET-MAD, first guess at the structure, which DFT may not use (4 atoms): 8 s on 4 vCPUs (AMD EPYC).", "Our DFT code, r²SCAN single point, 10 runs: from 9 s (4 atoms, 512 k-points, light settings) to 32 s (8 atoms, 256 k-points, spin-polarised, light settings) on 4 vCPUs, summing to 2.7 min.", "Our DFT code, r²SCAN relaxation (4 atoms, 576 k-points, 6 steps): 21 s on 4 vCPUs (Intel Xeon).", "Our DFT code, r²SCAN relaxation (4 atoms, 3,072 k-points, 5 steps): 15 s on 16 vCPUs (Intel Xeon).", "Our DFT code, r²SCAN single point with band energies (4 atoms, 648 k-points, bands at 286 k-points): 14 s on 4 vCPUs (Intel Xeon).", "Our DFT code, r²SCAN single point with density of states (4 atoms, 2,000 k-points): 19 s on 4 vCPUs (AMD EPYC).", "Our DFT code, r²SCAN+SOC single point with density of states (4 atoms, 2,000 k-points): 19 s on 16 vCPUs (Intel Xeon).", "Together these used 24 vCPU-minutes."]}}